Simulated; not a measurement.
{"formula": "Ca4GdO(BO3)3", "space_group": "Cm", "property": "the elastic constants, and the bulk, shear and Young's moduli", "method": {"name": "small strains, starting from the crystal as relaxed in r²SCAN+rVV10", "program": "our DFT code", "run_in": "r²SCAN+rVV10", "as_run": ["Our DFT code strained the relaxed crystal, in r²SCAN+rVV10."], "in_general": "The cell is strained slightly along each independent direction, its atoms are relaxed, and the elastic constants are read from the stresses, in the ground state's own method and magnetic order. The moduli are Hill's means for a dense polycrystal at 0 K. They say how a perfect crystal gives at first, and nothing of when it yields or breaks. Our DFT code, VASP or ABINIT gives the forces and stresses, and our own scripts fit the constants to them. Outside our DFT code they also relax the atoms, and they correct VASP's stress for its cutoff."}, "notes": ["Our DFT code strained the relaxed crystal, in r²SCAN+rVV10."], "values": {"bulk_modulus_in_GPa": 111, "shear_modulus_in_GPa": 43, "Young's_modulus_in_GPa": 115}, "structure": {"cell": {"a": 8.05, "b": 15.942, "c": 3.539, "beta": 101.26}, "sites": [["Ca", "4b", 0, 0.1125, 0], ["Ca", "4b", 0.123, 0.3169, 0.328], ["Gd", "2a", 0.3591, 0, 0.6711], ["B", "2a", 0.7339, 0, 0.3727], ["B", "4b", 0.3105, 0.194, 0.756], ["O", "2a", 0.1847, 0, 0.0909], ["O", "2a", 0.5594, 0, 0.2737], ["O", "4b", 0.1527, 0.1715, 0.558], ["O", "4b", 0.3202, 0.4251, 0.4219], ["O", "4b", 0.3296, 0.2685, 0.9546], ["O", "4b", 0.4488, 0.1425, 0.7511]], "relaxed_in": "r²SCAN+rVV10", "starting_structure": "a measured one from the Crystallography Open Database"}, "notes_on_the_results": {"notes": ["Elastic constants in GPa (atoms relaxed under strains of about 1%, x along a and y in the plane of a and b, averaged over magnetic domains): C₁₁ = 178, C₁₂ = 72.7, C₁₃ = 89.3, C₂₂ = 183, C₂₃ = 73.5, C₃₃ = 170, C₄₄ = 27.1, C₅₅ = 45.8, C₆₆ = 53.0, C₁₅ = 3.0, C₂₅ = −0.3, C₃₅ = 4.7, C₄₆ = 4.1.", "A polycrystal, by Hill's mean: bulk modulus 111 GPa, shear modulus 43.4 GPa, Young's modulus 115 GPa, Poisson's ratio 0.33."]}, "run_times": {"this_calculation": ["Our DFT code, r²SCAN+rVV10 relaxation in a fixed cell for the elastic constants, 13 runs (36 atoms, 48 k-points, spin-polarised): from 3.4 min (4 steps) to 16 min (15 steps) on 16 vCPUs, summing to 1.7 h."]}}